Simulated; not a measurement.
{"title": "Selective deposition: a molecule's loss from a full layer of EtOH [ethanol] on Cu₂O(100) with 5.6 bridging OH per nm² (a model of copper's native oxide), by H₂ [hydrogen]", "notation": "A star marks what is bound to the surface. Where an atom or a bond is called the face's, it may be the layer's.", "scope": "Only a few sorts of loss were searched, and “the by-product” is whatever leaves the layer. No other isomer of what leaves was searched.", "series": [{"series": "Selective deposition: a molecule's loss from a layer of EtOH [ethanol] on each surface, by H₂ [hydrogen]", "what_changes": "the surface"}, {"series": "Selective deposition: a molecule's loss from a layer of each inhibitor on Cu₂O(100) with 5.6 bridging OH per nm² (a model of copper's native oxide), by H₂ [hydrogen]", "what_changes": "the inhibitor"}, {"series": "Selective deposition: a molecule's loss from a layer of EtOH [ethanol] on Cu₂O(100) with 5.6 bridging OH per nm² (a model of copper's native oxide), by each co-reactant", "what_changes": "the co-reactant"}], "method": {"slab": "The slab was cut from the bulk crystal, with 4 planes of Cu, and an H on each outer O of both sides, so that every Cu is Cu(I) with two bonds. The whole slab was relaxed, and its lower half then held. Three anneals of 1.5 ps from 550 K in r²SCAN+rVV10 found no lower form. It carries a layer of C₂H₅O from EtOH, held by O–Cu bonds, in place of some of the face's OH (EtOH + OH* → C₂H₅O* + H₂O), with 8 in the cell, or 5.6 per nm². Learned potentials proposed that packing, and it's full by our own criterion. For each sort of loss up to three molecules were tried, from the half that the potential finds better held (or the nearest pairs, for a disulfide), and the easiest is given. A weaker one may go sooner, and the last ones later. For this record DFT relaxed all but the 56 held atoms of the slab's 168 (Cu₆₄C₁₆H₄₈O₄₀), in a periodic cell of 11.96 by 11.96 Å at 90° (1.43 nm²) that is 27.5 Å high.", "dft": "Plane-wave PAW DFT, with a cutoff of 540 eV (around which the plane waves fade out), the Γ point alone, Gaussian smearing of 0.01 eV and a dipole correction. Each gas is one molecule in a box, at the same cutoff. Structures were converged on r²SCAN+rVV10's own forces, to 0.03 eV/Å unless a doubt says otherwise, by our optimiser, in which a learned potential only chooses the next point. Each energy is then a single point with a search for lower electronic states, magnetic ones included. The values in HSE06-D3(BJ), optB88-vdW and rev-vdW-DF2 are such single points on r²SCAN+rVV10's structures, and not those methods' own minima or saddles. ωB97M-V was run only where r²SCAN+rVV10 gives the slab a gap of over 1.2 eV in all the states concerned.", "search_for_poses": "The bound state is the lowest unreacted one that the searches for reactions met, so only places near the reacting sites were tried.", "search_for_reactions": "The sorts of reaction were chosen by rule, from the molecule's groups and the face's sites. Each was searched with the potential PET-MAD (PET-MAD-S 1.6, learned from r²SCAN without spin), with D3(BJ) added, from many docked starts at a few sites of each kind, by climbing from half-made bonds and by driving them. DFT followed the likeliest paths of the likeliest sorts, going by their tops and by how firmly their products are held. A product is its own path's, and a lower one may lie at another site. A saddle has a negative curvature in DFT, and was followed down on both sides. No barrier was searched for between the gas, the bound state and a path's own start. A lower path, or another reaction altogether, may exist.", "warnings": "The optimiser's points go through the program's interface for dynamics, which can warn of a trajectory's energy whenever the search jumps to an unrelated structure. A real change of electronic state at a given structure shows against its single point, and is then listed as a doubt.", "states": "All of these are r²SCAN+rVV10's, unless a key names another method. An atom's number is its place in the cell, and a bonded neighbour is any atom within about 1.3 times the sum of the covalent radii, which at a saddle can be a mere contact. Energies count from the surface before the step, with any arriving gas far away. An imaginary wavenumber is from DFT's curvature along a direction that the optimiser's model gave, so its size is a lower limit. A slab's gap and edges are those of the whole thin slab at its k-points, surface states and underside included, so they aren't the material's own. Where a molecule has no bound empty level, its LUMO is a state of its box. The dipole is the whole cell's, and is positive where its positive end is on top. Lists of vibrations hold the other atoms still, and so can give a smaller imaginary one. Positions are those of the molecule and the atoms that hold it, with the vacuum along +z."}, "known_errors": ["This method's transition states missed our check against measurements: r²SCAN+rVV10 put 18 of 19, mostly of small molecules on silicon and metals, lower against the gas than experiments do, and was off by 0.38 eV on average (76% of their mean size, or 3.7 decades in a rate at 250 °C), and rev-vdW-DF2 by 0.30 eV (59%). A second check judged r²SCAN+rVV10's mean errors by pass marks that we fixed beforehand. Its measurements are mostly of small molecules, and its desorptions mostly of weakly bound ones, near 200 K. The 55 free-energy barriers to desorption from metals were 22% off, mostly too high, which passes, but is no better than guessing one value for all (rev-vdW-DF2 was 30% off, mostly too low, and misses). Without Au and Ag r²SCAN+rVV10's error is 32%, which would miss. The 31 on bare oxides and graphite were 18% off, which passes (rev-vdW-DF2 was 29% off, and misses). The 20 prefactors of desorption were 1.5 decades off, mostly too high, which only just passes, but is no better than guessing one value for all. The 16 free-energy barriers to a first reaction on metals were 26% off, mostly too low, which misses (rev-vdW-DF2 was 26% off, mostly too low, and misses). The 14 free-energy barriers to a layer's decomposition on metals were 51% off, mostly too high, which misses, and is no better than guessing one value for all (rev-vdW-DF2 was 50% off, and misses). The worst was four times too high, in a perfect layer that left its fragments no free site, and 3 more layers gave no value. The 10 chances that a precursor reacts at a collision were 4.2 decades off, too high in 8, which misses, and is no better than guessing one value for all (rev-vdW-DF2 was 4.0 decades off, too high in 8, and misses). About half of those references are our estimates from the dose that saturates a face, whereas the calculation is for its best site. The 12 chances that H₂ or CH₄ reacts at a collision with a metal were 1.6 decades off, too high in 12, which passes (rev-vdW-DF2 was 1.0 decades off, too high in 10, and passes). The 43 full layers' densities were 27% off, which misses. On metals the outcome was right for 42 of 43 molecules that react on heating, and 18 of 27 that leave whole, which misses. Another 5 of its slowest cases hadn't ended. No rate was checked for a precursor of Mo, Ru or Hf, on a native oxide, or for any precursor on a layer.", "Outside the rates, energies are electronic ones, extrapolated to no smearing, with no zero-point, thermal or entropy terms and no spin–orbit coupling. They hold for this slab and coverage, and the slab's size wasn't varied for this case.", "The layer is one small, perfect patch, and its neighbours' rearranging adds noise to every energy. A molecule beside a gap, a step or an earlier loss may go much sooner. One that has made further bonds to the face or to its neighbours, which this layer leaves out, may go much later.", "These are calculated steps on ideal slabs, and no forecast of whether or where a film grows, even where the methods agree. A rule that we built on such steps called 22 of 50 published cases of selective deposition rightly (44%), where always saying “no selectivity” gets 25."], "doubts": ["A real native oxide is disordered, can have Cu(II) at its top, and has the metal beneath it. This slab has none of those, and no Cu that lacks a bond."], "binding": {"value": {"quantity": "adsorption energy, which is negative where it binds. With its sign turned it's the barrier to desorption, if none lies in the way of adsorption", "eV": {"r²SCAN+rVV10": -0.03, "HSE06-D3(BJ)": -0.06, "optB88-vdW": -0.06, "rev-vdW-DF2": -0.04}, "agreement": "The slab's 4 methods with dispersion agree on the sign, and span 0.03 eV."}, "held_by": "no bond or hydrogen bond, going by distances", "shortest_distances_Å": {"its H to the face's H": 2.73}, "states": {"the surface alone": {"bonded_neighbours_Å": {"H133": "C129 1.09", "H148": "C145 1.09"}, "bader_charges_e": {"H133": -0.01, "H148": -0.01}, "gap_eV": {"r²SCAN+rVV10": 1.15, "HSE06-D3(BJ)": 2.39}, "band_edges_from_the_vacuum_eV": {"r²SCAN+rVV10": {"highest_filled": -3.66, "lowest_empty": -2.51}, "HSE06-D3(BJ)": {"highest_filled": -4.45, "lowest_empty": -2.06}}, "dipole_e_Å": 0.41}, "the free molecule": {"bonded_neighbours_Å": {"H169": "H170 0.74", "H170": "H169 0.74"}, "bader_charges_e": {"H169": 0.0, "H170": 0.0}, "homo_lumo_gap_eV": {"r²SCAN+rVV10": 10.91, "HSE06-D3(BJ)": 11.49}}, "the bound molecule": {"bonded_neighbours_Å": {"H133": "C129 1.09", "H148": "C145 1.09", "H169": "H170 0.74", "H170": "H169 0.74"}, "bader_charges_e": {"H133": -0.01, "H148": -0.01, "H169": 0.0, "H170": 0.0, "sum over the atoms from the gas": 0.0}, "gap_eV": {"r²SCAN+rVV10": 1.15, "HSE06-D3(BJ)": 2.39}, "dipole_e_Å": 0.41}}, "vibrations": {"method": "r²SCAN+rVV10, harmonic, with imaginary wavenumbers written as negative", "moving_atoms": "H2", "zero_point_energy_less_the_reactants_eV": 0.03, "wavenumbers_per_cm": [4413, 127, 122, 113, 90, 5]}, "positions_Å": "C129 0.80 1.91 17.05; H133 -0.20 1.83 17.48; C145 -5.21 1.92 17.06; H148 -4.49 2.05 17.87; H169 -2.13 2.46 19.31; H170 -2.22 1.73 19.39"}, "reactions": [{"sort": "the group's replacement by the co-reactant", "equation": "C₂H₅O* + H₂ → EtOH + H*", "reacting_bonds": {"where_the_path's_search_began": "at a Cu atom bonded to two O, for the first molecule that was tried", "bonds_to_form": ["H170–O147", "H169–Cu84"], "bonds_to_break": ["H169–H170"], "bonds_free_to_break_or_stay": ["O147–Cu84", "O147–Cu92"]}, "outcome": "One saddle was found on the path.", "values": [{"quantity": "barrier, from the bound molecule to the highest saddle", "eV": {"r²SCAN+rVV10": 1.1, "HSE06-D3(BJ)": 1.19, "optB88-vdW": 1.26, "rev-vdW-DF2": 1.2}, "agreement": "The slab's 4 methods with dispersion span 0.16 eV, or 15% of r²SCAN+rVV10's value."}, {"quantity": "energy of the highest saddle, from the reactants apart", "eV": {"r²SCAN+rVV10": 1.06, "HSE06-D3(BJ)": 1.13, "optB88-vdW": 1.2, "rev-vdW-DF2": 1.16}, "agreement": "The slab's 4 methods with dispersion agree on the sign, and span 0.14 eV, or 13% of r²SCAN+rVV10's value."}, {"quantity": "energy of the path's last minimum, from the reactants apart. It lies near or above the products apart, and no barrier between the two is known", "eV": {"r²SCAN+rVV10": 0.7, "HSE06-D3(BJ)": 0.63, "optB88-vdW": 0.78, "rev-vdW-DF2": 0.72}, "agreement": "The slab's 4 methods with dispersion agree on the sign, and span 0.15 eV, or 21% of r²SCAN+rVV10's value."}, {"quantity": "reaction energy with the by-product in the gas, from the reactants apart", "eV": {"r²SCAN+rVV10": 0.32, "HSE06-D3(BJ)": 0.2, "optB88-vdW": 0.46, "rev-vdW-DF2": 0.25}, "agreement": "The slab's 4 methods with dispersion agree on the sign, and span 0.26 eV, or 81% of r²SCAN+rVV10's value."}], "states": [{"state": "the path's start", "is": "a minimum", "energy_eV": 0.06, "lengths_Å": {"H170–O147": 3.76, "H169–Cu84": 5.67, "H169–H170": 0.74, "O147–Cu84": 1.86, "O147–Cu92": 1.85}}, {"state": "the saddle", "is": "a saddle", "energy_eV": 1.06, "lengths_Å": {"H170–O147": 1.57, "H169–Cu84": 1.64, "H169–H170": 0.86, "O147–Cu84": 2.4, "O147–Cu92": 1.82}, "angles_deg": {"H169–H170–O147": 166, "Cu84–O147–H170": 44, "Cu92–O147–H170": 106, "H170–H169–Cu84": 78, "O147–Cu84–H169": 71}, "imaginary_wavenumber_per_cm": 168, "bonded_neighbours_Å": {"Cu84": "H169 1.64, H170 1.68, O77 1.86, Cu89 2.60, Cu68 2.77", "Cu92": "O147 1.82, O79 1.83, Cu87 2.67, Cu71 2.74", "O147": "C146 1.41, Cu92 1.82", "H169": "H170 0.86, Cu84 1.64", "H170": "H169 0.86, Cu84 1.68"}, "bader_charges_e": {"Cu84": 0.6, "Cu92": 0.6, "O147": -1.16, "H169": -0.18, "H170": 0.19}, "gap_eV": {"r²SCAN+rVV10": 1.14, "HSE06-D3(BJ)": 2.36}, "dipole_e_Å": 0.39}, {"state": "the path's end", "is": "a minimum", "energy_eV": 0.7, "lengths_Å": {"H170–O147": 1.03, "H169–Cu84": 1.49, "H169–H170": 1.33, "O147–Cu84": 3.04, "O147–Cu92": 1.86}, "bonded_neighbours_Å": {"Cu84": "H169 1.49, O77 1.84, Cu89 2.53, Cu57 2.66, Cu90 2.81", "Cu92": "O79 1.82, O147 1.86, Cu87 2.71, Cu71 2.81", "O147": "H170 1.03, C146 1.44, Cu92 1.86", "H169": "Cu84 1.49", "H170": "O147 1.03"}, "bader_charges_e": {"Cu84": 0.38, "Cu92": 0.61, "O147": -1.18, "H169": -0.35, "H170": 0.56}, "gap_eV": {"r²SCAN+rVV10": 1.15, "HSE06-D3(BJ)": 2.37}, "dipole_e_Å": 0.47, "other_bonds_since_the_reactants": "Cu84–Cu92 parted"}, {"state": "the surface after the step", "is": "a minimum", "lengths_Å": {"H169–Cu84": 1.57}, "bonded_neighbours_Å": {"Cu84": "H169 1.57, O77 1.87, Cu92 2.36, Cu60 2.70, Cu68 2.71", "Cu92": "H169 1.57, O79 1.87, Cu84 2.36, Cu60 2.69, Cu68 2.71", "H169": "Cu84 1.57, Cu92 1.57"}, "bader_charges_e": {"Cu84": 0.43, "Cu92": 0.43, "H169": -0.3}, "gap_eV": {"r²SCAN+rVV10": 1.18, "HSE06-D3(BJ)": 2.41}, "band_edges_from_the_vacuum_eV": {"r²SCAN+rVV10": {"highest_filled": -3.75, "lowest_empty": -2.57}, "HSE06-D3(BJ)": {"highest_filled": -4.54, "lowest_empty": -2.12}}, "dipole_e_Å": 0.33, "other_bonds_since_the_reactants": "Cu92–H169 formed"}, {"state": "the leaving gas", "is": "a molecule of C₂H₆O", "lengths_Å": {"H170–O147": 0.96}, "bonded_neighbours_Å": {"O147": "H170 0.96, C146 1.43", "H170": "O147 0.96"}, "bader_charges_e": {"O147": -1.11, "H170": 0.56}, "homo_lumo_gap_eV": {"r²SCAN+rVV10": 6.35, "HSE06-D3(BJ)": 6.97}}], "vibrations_at_its_top": {"method": "r²SCAN+rVV10, harmonic, with imaginary wavenumbers written as negative", "moving_atoms": "C2H7CuO", "zero_point_energy_less_the_reactants_eV": 0.11, "wavenumbers_per_cm": [3085, 3076, 2998, 2984, 2911, 2689, 1559, 1490, 1473, 1469, 1384, 1366, 1300, 1171, 1111, 1062, 960, 895, 852, 802, 495, 425, 404, 343, 304, 220, 183, 125, 105, 95, 77, 68, -175]}, "positions_Å": {"the saddle": "Cu68 4.46 3.02 11.88; Cu71 7.48 -0.05 11.86; O77 6.00 5.89 12.96; O79 5.98 -0.08 12.91; Cu84 5.39 4.50 14.03; Cu87 9.09 1.38 13.82; Cu89 2.80 4.70 13.88; Cu92 6.42 1.37 13.94; C145 7.07 1.56 17.20; C146 7.43 2.71 16.28; O147 6.62 2.75 15.12; H148 7.71 1.55 18.08; H149 7.19 0.61 16.67; H150 6.03 1.65 17.53; H151 7.31 3.67 16.80; H152 8.49 2.64 15.99; H169 4.45 3.80 15.17; H170 5.20 3.40 15.29", "the surface after the step": "Cu60 7.49 2.97 11.82; Cu68 4.46 2.99 11.83; O77 5.97 5.90 13.01; O79 5.99 0.08 13.00; Cu84 6.00 4.17 13.72; Cu92 5.99 1.81 13.72; H169 5.99 2.99 14.76"}}], "rates": {"about": "Rates are by transition-state theory, from each named method's energies on r²SCAN+rVV10's structures, with a value for each temperature. The spread is the range of the methods' logarithms. rev-vdW-DF2 and optB88-vdW are close kin, so their agreement shows little. Gases are ideal, with their translation, rigid rotation, symmetry number and spin. Calculated vibrations are r²SCAN+rVV10's harmonic ones, of the whole molecule and of the surface's light atoms that it engages. A small imaginary one counts as real, and any under 50 cm⁻¹ is raised to that. Every site is taken to cover 0.2 nm², to match the calculated one, to ignore its neighbours and to trap each molecule that strikes it while it's empty. Desorption follows from that by detailed balance. “At once” marks a constant over kT/h, about 10¹³ s⁻¹, where this theory fails and no spread is given. A reaction's rate is how fast an unreacted site is converted for good, if that were its only reaction. A layer's group that leaves as a molecule counts as lost only once it's in the gas. The rate includes the wait for a molecule, so it can't exceed the collisions, and methods that all reach that limit may still differ on the barrier. Tunnelling, other conformers and a weakly bound molecule's free gliding are left out, so the spread isn't the whole error. These are single steps on an ideal face, and not rates of growth.", "celsius": [150, 250, 350, 450], "gas_pressure_Pa": 10, "log10_collisions_with_a_site_per_second": [5.3, 5.2, 5.2, 5.1], "the_whole_molecule": {"vibrations": "calculated", "entropy_of_adsorption_J_per_mol_K_at_250_C_and_1_bar": -49, "desorption": {"log10_prefactor_per_second_at_250_C": 11.6, "log10_rate_constant_per_second": {"r²SCAN+rVV10": [12.2, 12.1, 12.0, 11.9], "rev-vdW-DF2": [12.1, 12.0, 11.9, 11.9], "optB88-vdW": [11.9, 11.9, 11.8, 11.7], "HSE06-D3(BJ)": [11.9, 11.9, 11.8, 11.8], "spread": [0.3, 0.2, 0.2, 0.2]}}, "log10_share_of_sites_taken_if_it_did_not_react": {"r²SCAN+rVV10": [-7.0, -6.9, -6.8, -6.8], "rev-vdW-DF2": [-6.9, -6.8, -6.8, -6.7], "optB88-vdW": [-6.6, -6.6, -6.6, -6.6], "HSE06-D3(BJ)": [-6.7, -6.7, -6.7, -6.6], "spread": [0.4, 0.3, 0.2, 0.2]}}, "reactions": [{"equation": "C₂H₅O* + H₂ → EtOH + H*", "vibrations": "calculated", "over_its_transition_state_from_the_bound_molecule": {"log10_prefactor_per_second_at_250_C": 9.4, "arrhenius_activation_energy_eV_at_250_C": {"r²SCAN+rVV10": 1.09, "rev-vdW-DF2": 1.19, "optB88-vdW": 1.25, "HSE06-D3(BJ)": 1.17}, "log10_rate_constant_per_second": {"r²SCAN+rVV10": [-3.6, -1.1, 0.6, 1.8], "rev-vdW-DF2": [-4.8, -2.1, -0.2, 1.1], "optB88-vdW": [-5.5, -2.7, -0.7, 0.6], "HSE06-D3(BJ)": [-4.6, -1.9, -0.1, 1.2], "spread": [1.9, 1.6, 1.3, 1.2]}}, "log10_reverse_rate_constant_per_second": {"r²SCAN+rVV10": [9.2, 9.9, 10.3, 10.7], "rev-vdW-DF2": [8.4, 9.2, 9.8, 10.2], "optB88-vdW": [8.5, 9.3, 9.9, 10.3], "HSE06-D3(BJ)": [7.6, 8.6, 9.3, 9.8], "spread": [1.6, 1.3, 1.0, 0.9]}, "log10_chance_that_a_colliding_molecule_reacts_before_it_leaves": {"r²SCAN+rVV10": [-15.8, -13.2, -11.4, -10.1], "rev-vdW-DF2": [-16.9, -14.1, -12.2, -10.8], "optB88-vdW": [-17.4, -14.5, -12.5, -11.1], "HSE06-D3(BJ)": [-16.6, -13.8, -12.0, -10.6], "spread": [1.6, 1.3, 1.1, 1.0]}, "log10_rate_per_site_per_second": {"r²SCAN+rVV10": [-10.5, -8.0, -6.3, -5.0], "rev-vdW-DF2": [-11.6, -8.9, -7.0, -5.6], "optB88-vdW": [-12.2, -9.3, -7.4, -6.0], "HSE06-D3(BJ)": [-11.3, -8.6, -6.8, -5.5], "spread": [1.7, 1.3, 1.1, 1.0]}}]}, "run_times": ["r²SCAN+rVV10 relaxation, with the learned potential PET-MAD choosing the steps, 5 runs (161 to 170 atoms): 53 to 479 s each on 16 vCPUs (AMD EPYC, Intel Xeon).", "r²SCAN+rVV10 single point, with a search for lower electronic states, 8 runs (161 to 170 atoms): 155 to 729 s each on 16 vCPUs (AMD EPYC, Intel Xeon).", "r²SCAN+rVV10 relaxation of a molecule in the DFT code, with the learned potential PET-MAD choosing the steps, 2 runs (2 to 9 atoms): 13 to 47 s each on 8 vCPUs (AMD EPYC, Intel Xeon).", "r²SCAN+rVV10 single point of a molecule in the DFT code, with a search for lower electronic states, 2 runs (2 to 9 atoms): 18 to 42 s each on 8 vCPUs (AMD EPYC, Intel Xeon).", "search for the step's paths with the learned potential PET-MAD and D3(BJ) (170 atoms): 2,024 s on 32 vCPUs (AMD EPYC).", "r²SCAN+rVV10 search for saddles and their ends in the DFT code, with the learned potential PET-MAD choosing the steps (170 atoms): 1,549 s on 16 vCPUs (AMD EPYC).", "anneals by molecular dynamics, and relaxations with a learned potential, and not DFT (161 atoms): 44 s on one shared H100.", "rev-vdW-DF2 single point of a molecule in the DFT code, with a search for lower electronic states, 2 runs (2 to 9 atoms): 10 to 35 s each on 8 vCPUs (AMD EPYC).", "optB88-vdW single point of a molecule in the DFT code, with a search for lower electronic states, 2 runs (2 to 9 atoms): 10 to 35 s each on 8 vCPUs (AMD EPYC).", "HSE06-D3(BJ) single point of a molecule in the DFT code, with a search for lower electronic states, 2 runs (2 to 9 atoms): 9 to 39 s each on 8 vCPUs (AMD EPYC).", "rev-vdW-DF2 single point, with a search for lower electronic states (168 atoms): 256 s on 16 vCPUs (Intel Xeon).", "optB88-vdW single point, with a search for lower electronic states (168 atoms): 94 s on 16 vCPUs (AMD EPYC).", "HSE06-D3(BJ) single point, with a search for lower electronic states (168 atoms): 666 s on 16 vCPUs (AMD EPYC).", "rev-vdW-DF2 single points on 4 structures in the DFT code, with a search for lower electronic states (170 atoms): 634 s on 16 vCPUs (Intel Xeon).", "optB88-vdW single points on 4 structures in the DFT code, with a search for lower electronic states (170 atoms): 644 s on 16 vCPUs (Intel Xeon).", "HSE06-D3(BJ) single points on 4 structures in the DFT code, with a search for lower electronic states (170 atoms): 4,823 s on 16 vCPUs (Intel Xeon).", "r²SCAN+rVV10 force constants by finite differences in the DFT code, 6 runs (161 to 170 atoms): 296 to 2,678 s each on 16 vCPUs (AMD EPYC, Intel Xeon).", "r²SCAN+rVV10 force constants by finite differences in the DFT code, 2 runs (2 to 9 atoms): 25 to 175 s each on 8 vCPUs (AMD EPYC)."]}